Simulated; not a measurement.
{"formula": "TlCuAsO4", "space_group": "C2/c", "property": "relaxed structure and formation energy", "method": {"name": "r²SCAN+U (U = 3 eV on Cu)", "program": "our DFT code", "known_error": "On oxides, oxysalts and halides of mono- and divalent Cu in our tests, each left out of the fit of its elements' energies, it missed measured formation enthalpies by 0.02 eV per atom on average. Its competing phases and elements may have used any of our builds. Put on one zero, their energies agreed within 0.13 meV per atom in nine of ten, but about one magnetic run in fifty ended in another state."}, "notes": ["A learned potential took the relaxation's first steps, and DFT finished it. No distortion of lower symmetry was looked for, except any that an order of spins or orbitals brings, so the crystal may be unstable against one.", "The values with spin–orbit coupling rest on a further run, with no atom moved and the spins started along c. All the others leave it out. In our tests on six compounds, our DFT code and VASP differed by 0.01 eV per atom on average in the coupling's effect on the formation energy.", "The hull is built from a list of measured and predicted phases of these elements, in the same method. Most of those were relaxed by a learned potential and then loosely by DFT, which in a few left the potential's cell as it was.", "The energies of the metals with a U, and of O₂, F₂ and Cl₂, each have a shift that is fitted to measured formation enthalpies.", "A label such as O1 counts that element's sites, in the structure's order.", "The formation energy is relative to hcp Tl, Cu's fitted energy, black As (not its usual form) and O₂'s fitted energy.", "Our list of phases has no other structure of this formula, so none was compared.", "In our tests on ten oxides and oxychlorides of divalent Cu, the gap in r²SCAN with a U missed measured ones by 0.4 eV on average, and was from 1.0 too narrow to 0.4 too wide.", "r²SCAN+U can choose the wrong magnetic order, or give one to a crystal that really has none.", "Where Cu is beyond divalent, the gap and the moments can be false: r²SCAN with a U gave both to LaCuO₃, whose films are paramagnetic metals (Wang et al., arXiv:2504.07369, 2025)."], "caution": "Some of these results are doubtful; see the notes after them.", "values": {"formation_energy_eV_per_atom": -1.23, "energy_above_hull_meV_per_atom": 0, "band_gap_eV": 2.03, "gap_is_direct": false, "least_direct_gap_eV": 2.08, "density_g_per_cm3": 6.0, "volume_Å3_per_atom": 16.07, "magnetic_order": "antiferromagnetic", "kind_of_order_is_decided_in_this_method": true, "net_moment_μB_per_formula_unit": 0.0, "formation_energy_with_spin_orbit_eV_per_atom": -1.205, "band_gap_with_spin_orbit_eV": 2.02, "dimensions_of_bonding": 3, "is_polar": false, "nearest_neighbours_Å": {"As–O": 1.66, "Cu–O": 1.91, "Tl–O": 2.56}, "neighbours": {"Tl": "4 O at 2.56 to 3.02 Å [TlO₄, all to one side, with angles of 70 to 134°; 2 more O at 3.37 to 3.43 Å]", "Cu": "4 O (1 at 1.91, 1 at 1.92 and 2 at 1.96 Å) [CuO₄ square]", "As": "4 O at 1.66 to 1.74 Å [AsO₄ tetrahedron, angles 105 to 114°]", "O1 and O2": "1 As at 1.69 to 1.70 Å, 1 Cu at 1.91 to 1.92 Å (As–O–Cu 122 to 123°) and 1 Tl at 2.71 to 3.02 Å", "O3": "1 As at 1.66 Å and 2 Tl at 2.56 and 2.67 Å", "O4": "1 As at 1.74 Å and 2 Cu at 1.96 Å"}, "shortest_distances_of_other_pairs_Å": {"Cu–Cu": 3.44, "Tl–Tl": 3.68}, "lowest_mixture_of_other_formulas": [{"formula": "Cu3(AsO4)2", "space_group": "P2_1/c", "share_of_atoms": 0.619, "formation_energy_eV_per_atom": -1.177, "structure_is_from": "the Materials Project"}, {"formula": "Tl3AsO4", "space_group": "P6_3", "share_of_atoms": 0.381, "formation_energy_eV_per_atom": -1.261, "structure_is_from": "the Materials Project"}], "energy_above_that_mixture_meV_per_atom": -21}, "structure": {"cell": {"a": 6.904, "b": 7.129, "c": 18.314, "beta": 92.97}, "sites": [["Tl", "8f", -0.0005, 0.2027, 0.0622], ["Cu", "8f", 0.249, 0.0776, 0.7496], ["As", "8f", 0.0239, 0.3274, 0.8545], ["O", "8f", 0.1064, 0.128, 0.6592], ["O", "8f", 0.1065, 0.4723, 0.1602], ["O", "8f", 0.1315, 0.3331, 0.9376], ["O", "8f", 0.1965, 0.3274, 0.7885]], "relaxed_in": "r²SCAN+U (U = 3 eV on Cu)", "before_relaxation": {"source": "a calculated one from the Materials Project", "space_group": "C2/c", "cell": {"a": 7.09, "b": 7.274, "c": 18.532, "beta": 94.01}, "sites": [["Tl", "8f", 0.0036, 0.2043, 0.0614], ["Cu", "8f", 0.2488, 0.0829, 0.7494], ["As", "8f", 0.0232, 0.3326, 0.8526], ["O", "8f", 0.1074, 0.1325, 0.6597], ["O", "8f", 0.1075, 0.4662, 0.161], ["O", "8f", 0.1317, 0.339, 0.937], ["O", "8f", 0.1954, 0.3327, 0.7863]]}}, "notes_on_the_results": {"notes": ["Through its 4 O, Tl shares an edge with 1 Tl, and corners with 2 Cu and 4 As. Through its 4 O, Cu shares corners with 2 Tl, 2 Cu (Cu–O–Cu 131°) and 4 As. Through its 4 O, As shares corners with 4 Tl and 4 Cu.", "The relaxed crystal is itself among the listed phases, one from the Materials Project, and the Materials Project or the COD lists a sample in its space group.", "Occupations of the d shells' natural orbitals, out of 1 for each spin, with U = 3 eV on Cu: Cu, majority 1.00 × 2, 0.99 × 2, 0.98 and minority 1.00 × 3, 0.98, 0.35.", "The electrons with a U may settle in several states, and this is the lowest that a search found in this cell.", "The band gap is indirect, from a point near k = (0, 0.47, 0) to the zone-boundary point k = (0.5, 0.5, 0). The least direct gap lies at a point near k = (0.06, 0.54, −0.01). Here k is in the reciprocal axes of the conventional cell."]}, "run_times": {"relaxation_and_ground_state": ["The learned potential PET-MAD, first guess at the structure, which DFT may not use (28 atoms): 17 s on 4 vCPUs (Intel Xeon).", "Our DFT code, r²SCAN+U single point, 20 runs (spin-polarised): from 13 s (28 atoms, 32 k-points, light settings) to 37 s (56 atoms, 25 k-points, light settings) on 16 vCPUs (AMD EPYC), summing to 7.9 min.", "Our DFT code, r²SCAN+U single point, 3 runs (28 atoms, light settings): from 14 s (24 k-points) to 35 s (15 k-points, spin-polarised) on 4 vCPUs (AMD EPYC), summing to 78 s.", "Our DFT code, r²SCAN+U search for the lowest filling of the orbitals, 2 runs (28 atoms, 9 k-points, spin-polarised, light settings): 38 s to 5.3 min each on 4 vCPUs (AMD EPYC).", "Our DFT code, r²SCAN+U relaxation, 6 runs (28 atoms, spin-polarised): from 36 s (24 k-points, 8 steps) to 71 s (100 k-points, 2 steps) on 16 vCPUs (AMD EPYC), summing to 5.5 min.", "Our DFT code, r²SCAN+U single point with band energies, 4 runs (28 atoms, spin-polarised): from 26 s (15 k-points, bands at 14 k-points) to 99 s (100 k-points, bands at 52 k-points) on 16 vCPUs (AMD EPYC), summing to 4.7 min.", "Our DFT code, r²SCAN+U+SOC single point with band energies (28 atoms, 15 k-points, bands at 14 k-points): 3.9 min on 16 vCPUs (AMD EPYC).", "Together these used 6.4 vCPU-hours."]}}